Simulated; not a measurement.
{"formula": "NiPd6Sb", "space_group": "C2/m", "property": "Bader charges", "method": {"name": "r²SCAN, with Bader's analysis of the density", "program": "our DFT code", "known_error": "In our tests on over 100 crystals, our DFT code's and VASP's mean charges of an element differed by 0.01 e in the median, and by about 0.3 e at most, in perchlorates, where our DFT code's match a calculation with all the electrons."}, "notes": ["A Bader charge is not an oxidation state: in a salt it's usually smaller, and in an alloy it also counts how the atoms share the space.", "Our own script averages the atoms' charges, and gives any maximum of the density on a bond between two like atoms of a non-metal or metalloid to those atoms.", "Electrons between the atoms, as in an electride, count as an atom's unless the density has a maximum there.", "The values leave out spin–orbit coupling.", "The remaining notes are on the crystal's structure and ground state.", "r²SCAN can give a metal moments that are too large, or that the real one lacks, and can choose the wrong order."], "caution": "The crystal's structure or ground state is in some doubt; see the notes after the results.", "values": {"mean_charges_e": {"Ni": 0.4, "Pd": -0.18, "Sb": 0.66}, "mean_basin_volumes_Å3": {"Ni": 11.5, "Pd": 15.5, "Sb": 16.7}}, "structure": {"cell": {"a": 8.549, "b": 4.077, "c": 7.852, "beta": 117.49}, "sites": [["Ni", "2a", 0, 0, 0], ["Pd", "4i", 0.236, 0, 0.8753], ["Pd", "4i", 0.2545, 0, 0.372], ["Pd", "4i", 0.4947, 0, 0.7704], ["Sb", "2c", 0, 0, 0.5]], "relaxed_in": "r²SCAN", "starting_structure": "a calculated one from the Alexandria database"}, "ground_state": {"method": "r²SCAN", "program": "our DFT code", "energy_above_hull_meV_per_atom": 38, "magnetic_order": "ferromagnetic", "kind_of_order_is_decided_in_this_method": false}, "notes_on_the_results": {"notes": ["The remaining notes are on the crystal's structure and ground state.", "The magnetic order is undecided, since the lowest states are too close to rank with confidence."]}, "run_times": {"this_property": ["Our DFT code, r²SCAN single point with Bader charges (8 atoms, 768 k-points, spin-polarised): 79 s on 16 vCPUs (AMD EPYC)."]}}